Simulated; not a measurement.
{"material": "amorphous SiO₂/largely crystalline HfO₂ with an oxide layer of 75% Sc and 25% P", "family": "dipole layers between amorphous silica and largely crystalline hafnia", "design": {"dopant": "P", "codopant": "Sc", "share": 75}, "added_cations_1e14_per_cm2": {"P": 1.81, "Sc": 5.44}, "method": "Learned potentials made this structure. NEP89 quenched the two films, and PET-MAD relaxed them, and then, with every mass set to 25 u, melted the middle of the stack at 5000 K, held it at 3200 K for 4.5 ps, cooled it to 1400 K in 9 ps and then to 100 K, and relaxed it. r²SCAN at 500 eV (PAW, Γ point, dipole correction) then relaxed it for up to 12 steps, towards 0.12 eV/Å. Atoms tagged 0 stayed where the potentials put them, and those tagged 2 moved as one body. The undoped stacks' and crystalline oxides' values were calculated beforehand in the DFT code, with the same PAW files. A threshold shift is the vacuum step of a blank, which is the same stack with a layer of HfO₂, less this stack's. In trials with P alone, no chain of bonds joined the silica to the hafnia in 3 of 16 cells. The shift of such a cell is that of two separate faces with the oxide between them, and not of a bonded gate stack.", "check_against_measurements": "This method missed its check: for six elements, differences between mean shifts were 0.32 V off, where 0.25 was allowed and predicting no change gives 0.44. That supports a large change's direction, and not its size. The other quantities are unchecked. No measured shift was compared for P. Measured with Sc alone, in other stacks: −0.05 V for a whole film of its oxide, with fixed charge taken out (Adachi et al., ECS Transactions 11(4), 157, 2007).", "limits": "There is no silicon channel, gate metal or fixed charge, and the layer was put at the interface by hand. The potentials have no explicit long-range electrostatics. PET-MAD's energies favour large dipoles more than r²SCAN's do, so it probably exaggerates differences between layers. The slab's free faces can set its gap. The melt's height is fixed by an assumed volume for each oxide, which the added thickness mostly repeats.", "note": "This is one small glass. Its step scatters from glass to glass by 0.6 to 1.2 V, depending on the layer, so only the mean of many is a prediction. A state's shares are as the DFT code divides it among the atoms, and another division would give other shares.", "zero_of_the_shifts": "The blank only adds HfO₂ to HfO₂, which should shift nothing, yet its vacuum step lies 0.26 ± 0.05 V from that of the stack with no layer, for an unknown cause. So the zero of these shifts is unsure by about that much, and those from the blank were mostly more negative than the measured ones. This layer's mean shift is negative from the blank and positive from the stack with no layer, so the calculation doesn't show which way it moves a threshold.", "threshold_shift_of_all_cells_V": {"mean": -0.219, "standard_error": 0.077, "cells": 128, "mean_from_the_stack_with_no_layer": 0.046}, "r2SCAN": {"vacuum_step_hafnia_less_silica_eV": -1.213, "slab_gap_eV": 4.3, "highest_filled_state_shares": {"Si": 0.0, "O": 0.94, "Hf": 0.02, "P": 0.0, "Sc": 0.04}, "lowest_empty_state_shares": {"Si": 0.01, "O": 0.29, "Hf": 0.13, "P": 0.0, "Sc": 0.56}, "threshold_shift_V": -0.628, "largest_force_left_eV_per_angstrom": 0.08, "dopants": {"P": {"effective_coordination_number": 3.98, "oxygen_bond_angstrom": 1.538, "share_of_its_oxygens_on_Si": 0.25, "share_of_its_oxygens_on_Hf": 0.5}, "Sc": {"effective_coordination_number": 4.26, "oxygen_bond_angstrom": 2.046, "share_of_its_oxygens_on_Si": 0.48, "share_of_its_oxygens_on_Hf": 0.39}}, "Si_O_Si_bridges": 42, "oxygens_on_one_Si": 12, "O_O_bonds": 0}, "structure_from_the_learned_potentials": {"cell_angstrom": [10.5, 10.5, 29.0], "elements": "Si O O O O Si Si O O O Si O Si O O Si Si O Si Si O O O O O O O Si O O Si O O O O O O O Si O Si Si O O Si O Si O O O O Si O O O O Si O O O Si O O Si O O Si O O Si Si Si O O O O Hf O O Hf Hf O O O O O Hf O O O O O Hf O O O Hf O O O O O O Hf O O Hf Hf Hf O O O O O Hf O O Hf Hf Hf O O Hf O O Hf O O O O Hf Hf O O Hf O Hf O Hf Hf O Hf Hf O O O O O O P O Sc O O O O Sc Sc O P O O Sc O Sc Sc", "tags": "1111101001001000110101010100110100111100100110101001001000011110010110111121112112111211121211222122111121221212211111122222212121221122221222221111111111111111111111", "positions_angstrom": [[7.181, 4.762, 14.929], [6.447, 8.116, 12.286], [2.247, 10.162, 12.077], [7.915, 10.066, 12.335], [8.163, 4.798, 13.694], [1.683, 9.349, 5.926], [9.128, 6.912, 9.601], [3.358, 4.165, 8.522], [4.925, 0.256, 5.684], [8.342, 8.143, 10.353], [9.61, 0.079, 6.11], [5.833, 0.377, 8.15], [1.334, 10.446, 13.388], [0.012, 7.313, 8.802], [5.95, 8.423, 5.354], [5.747, 9.278, 8.42], [7.886, 2.298, 10.033], [0.864, 3.573, 12.263], [7.364, 8.308, 6.198], [4.839, 1.548, 10.994], [2.105, 6.207, 7.769], [0.811, 6.167, 12.885], [8.967, 1.576, 5.932], [8.941, 1.239, 10.748], [4.511, 8.769, 7.475], [5.433, 8.59, 9.821], [7.072, 8.589, 7.782], [4.584, 9.181, 5.881], [8.257, 3.713, 10.684], [10.352, 0.074, 12.811], [1.116, 0.447, 8.231], [4.242, 2.387, 12.231], [8.209, 4.13, 6.622], [3.106, 8.949, 5.203], [9.076, 7.76, 12.844], [2.774, 8.707, 9.826], [6.313, 1.961, 10.396], [5.042, 0.001, 11.569], [8.014, 2.541, 6.854], [8.266, 6.064, 8.523], [7.943, 8.513, 11.925], [0.682, 6.831, 7.398], [0.907, 7.991, 6.319], [0.663, 8.284, 11.324], [5.174, 9.145, 12.486], [1.533, 2.036, 8.216], [8.974, 0.779, 12.314], [8.243, 2.182, 8.426], [1.772, 5.261, 10.43], [2.145, 10.183, 7.238], [6.48, 2.259, 6.447], [1.672, 9.414, 10.755], [10.131, 0.107, 7.668], [10.202, 5.732, 6.742], [6.648, 6.195, 15.416], [7.892, 6.78, 6.029], [8.597, 5.654, 6.973], [3.987, 2.076, 7.256], [8.492, 9.428, 5.791], [9.683, 6.094, 10.926], [1.632, 4.962, 12.027], [3.915, 6.392, 9.699], [5.309, 3.316, 17.181], [5.31, 1.259, 6.888], [0.48, 10.253, 5.232], [3.704, 1.798, 9.785], [3.064, 2.584, 8.454], [1.018, 10.486, 9.768], [4.044, 8.054, 11.943], [2.675, 5.5, 9.089], [4.059, 7.865, 10.325], [10.314, 7.133, 12.04], [1.553, 3.803, 15.14], [1.852, 3.189, 17.918], [1.943, 9.354, 21.983], [3.812, 2.434, 15.359], [7.273, 9.569, 18.217], [5.511, 5.687, 18.103], [8.942, 9.354, 21.982], [5.47, 10.168, 15.898], [2.055, 6.935, 19.738], [3.693, 9.028, 23.796], [7.039, 8.024, 19.633], [1.83, 5.672, 18.203], [0.134, 0.245, 20.116], [1.939, 1.382, 21.782], [0.193, 4.299, 18.598], [0.144, 5.553, 20.183], [3.733, 7.918, 19.412], [5.442, 4.102, 21.982], [6.986, 2.759, 19.475], [8.943, 4.106, 21.985], [5.398, 6.888, 19.736], [5.609, 0.416, 17.963], [3.692, 1.335, 23.736], [0.191, 6.587, 23.746], [3.694, 10.467, 22.265], [9.016, 5.577, 18.165], [7.193, 6.586, 23.741], [1.944, 4.106, 21.98], [0.416, 8.084, 19.625], [7.225, 0.234, 20.09], [8.663, 2.031, 13.261], [5.344, 1.396, 19.646], [0.195, 3.776, 23.795], [8.979, 8.412, 18.118], [5.442, 7.882, 23.372], [0.191, 10.469, 22.266], [7.316, 4.319, 18.228], [7.191, 3.776, 23.797], [0.273, 2.806, 19.965], [0.192, 9.03, 23.795], [8.94, 1.382, 21.785], [3.629, 0.349, 20.178], [3.576, 4.429, 18.169], [3.695, 5.41, 20.08], [5.705, 3.926, 14.668], [8.931, 1.702, 19.708], [8.934, 6.967, 19.611], [8.942, 7.882, 23.372], [8.944, 6.633, 21.788], [3.694, 6.586, 23.744], [5.442, 2.63, 23.371], [5.44, 1.381, 21.785], [0.192, 1.336, 23.738], [2.026, 1.627, 19.592], [7.19, 9.027, 23.796], [7.484, 10.191, 16.213], [5.44, 6.629, 21.788], [8.939, 0.461, 18.124], [8.942, 2.631, 23.371], [1.941, 7.883, 23.376], [9.067, 3.063, 18.138], [7.256, 5.492, 20.075], [0.193, 5.221, 22.273], [5.443, 9.352, 21.98], [3.693, 5.22, 22.27], [7.193, 1.335, 23.742], [0.138, 9.659, 18.332], [7.193, 5.218, 22.27], [1.941, 6.633, 21.791], [1.942, 2.631, 23.368], [7.194, 10.469, 22.268], [3.692, 3.777, 23.796], [5.13, 9.504, 14.059], [1.879, 1.231, 14.145], [1.54, 0.632, 17.952], [10.232, 1.44, 15.88], [1.286, 8.651, 16.88], [5.234, 2.859, 15.69], [6.165, 1.648, 15.516], [2.291, 5.529, 14.907], [5.734, 8.487, 17.081], [2.944, 4.932, 13.007], [3.683, 5.229, 16.276], [7.742, 3.869, 16.199], [2.817, 2.86, 13.436], [8.42, 1.599, 16.217], [1.479, 9.188, 14.462], [2.319, 8.879, 15.768], [3.302, 9.996, 16.087], [3.841, 2.757, 19.379], [1.547, 1.964, 16.116], [3.07, 7.563, 15.477], [9.185, 3.765, 12.392], [5.062, 6.77, 16.296]]}, "structure_after_r2SCAN": {"cell_angstrom": [10.5, 10.5, 29.0], "elements": "Si O O O O Si Si O O O Si O Si O O Si Si O Si Si O O O O O O O Si O O Si O O O O O O O Si O Si Si O O Si O Si O O O O Si O O O O Si O O O Si O O Si O O Si O O Si Si Si O O O O Hf O O Hf Hf O O O O O Hf O O O O O Hf O O O Hf O O O O O O Hf O O Hf Hf Hf O O O O O Hf O O Hf Hf Hf O O Hf O O Hf O O O O Hf Hf O O Hf O Hf O Hf Hf O Hf Hf O O O O O O P O Sc O O O O Sc Sc O P O O Sc O Sc Sc", "tags": "1111101001001000110101010100110100111100100110101001001000011110010110111121112112111211121211222122111121221212211111122222212121221122221222221111111111111111111111", "positions_angstrom": [[7.249, 5.074, 14.564], [6.498, 8.246, 12.208], [2.25, 10.201, 12.068], [7.964, 10.256, 12.066], [8.185, 5.054, 13.289], [1.683, 9.349, 5.926], [9.118, 6.94, 9.578], [3.358, 4.165, 8.522], [4.925, 0.256, 5.684], [8.365, 8.218, 10.278], [9.61, 0.079, 6.11], [5.833, 0.377, 8.15], [1.344, 10.705, 13.317], [0.012, 7.313, 8.802], [5.95, 8.423, 5.354], [5.747, 9.278, 8.42], [7.803, 2.486, 9.964], [0.732, 3.733, 12.13], [7.364, 8.308, 6.198], [4.851, 1.569, 10.952], [2.105, 6.207, 7.769], [0.797, 6.316, 12.854], [8.967, 1.576, 5.932], [9.01, 1.775, 10.89], [4.511, 8.769, 7.475], [5.426, 8.587, 9.816], [7.072, 8.589, 7.782], [4.584, 9.181, 5.881], [7.974, 3.986, 10.474], [10.365, 0.324, 12.729], [1.116, 0.447, 8.231], [4.375, 2.492, 12.165], [8.209, 4.13, 6.622], [3.106, 8.949, 5.203], [9.062, 7.961, 12.815], [2.772, 8.712, 9.842], [6.325, 1.926, 10.337], [5.007, 0.035, 11.54], [8.014, 2.541, 6.854], [8.266, 6.064, 8.523], [7.97, 8.667, 11.82], [0.682, 6.831, 7.398], [0.907, 7.991, 6.319], [0.612, 8.365, 11.282], [5.171, 9.174, 12.431], [1.533, 2.036, 8.216], [8.963, 0.984, 12.318], [8.243, 2.182, 8.426], [1.653, 5.361, 10.329], [2.145, 10.183, 7.238], [6.48, 2.259, 6.447], [1.674, 9.448, 10.753], [10.131, 0.107, 7.668], [10.202, 5.732, 6.742], [6.822, 6.515, 15.12], [7.892, 6.78, 6.029], [8.597, 5.654, 6.973], [3.987, 2.076, 7.256], [8.492, 9.428, 5.791], [9.632, 6.162, 10.951], [1.526, 5.1, 11.926], [3.916, 6.375, 9.713], [5.432, 3.75, 16.847], [5.31, 1.259, 6.888], [0.48, 10.253, 5.232], [3.692, 1.796, 9.782], [3.064, 2.584, 8.454], [1.016, 10.52, 9.772], [4.068, 8.046, 11.934], [2.675, 5.5, 9.089], [4.056, 7.854, 10.316], [10.259, 7.246, 12.034], [1.51, 4.21, 14.928], [1.954, 3.701, 17.581], [2.022, 9.966, 21.546], [3.82, 2.892, 15.144], [7.381, 10.098, 17.896], [5.567, 6.196, 17.692], [9.02, 9.966, 21.544], [5.497, 10.543, 15.667], [2.11, 7.552, 19.258], [3.772, 9.64, 23.359], [7.157, 8.593, 19.301], [1.945, 6.214, 17.741], [0.203, 0.844, 19.706], [2.018, 1.994, 21.344], [0.298, 4.859, 18.201], [0.242, 6.147, 19.74], [3.802, 8.524, 19.04], [5.521, 4.715, 21.544], [7.081, 3.331, 19.067], [9.022, 4.718, 21.548], [5.473, 7.491, 19.267], [5.673, 0.88, 17.602], [3.771, 1.948, 23.299], [0.27, 7.2, 23.309], [3.773, 11.079, 21.828], [9.11, 6.144, 17.708], [7.272, 7.198, 23.304], [2.022, 4.718, 21.543], [0.434, 8.679, 19.317], [7.288, 0.821, 19.692], [8.557, 2.145, 13.367], [5.437, 1.978, 19.229], [0.274, 4.388, 23.358], [9.07, 8.953, 17.705], [5.521, 8.494, 22.934], [0.27, 11.081, 21.829], [7.437, 4.854, 17.798], [7.27, 4.389, 23.36], [0.367, 3.392, 19.586], [0.27, 9.642, 23.358], [9.019, 1.995, 21.348], [3.722, 0.944, 19.752], [3.681, 4.979, 17.796], [3.766, 6.027, 19.647], [5.75, 4.289, 14.319], [9.006, 2.296, 19.285], [9.026, 7.513, 19.185], [9.02, 8.495, 22.935], [9.022, 7.246, 21.35], [3.773, 7.198, 23.306], [5.521, 3.243, 22.934], [5.519, 1.994, 21.348], [0.271, 1.948, 23.301], [2.121, 2.218, 19.204], [7.269, 9.64, 23.359], [7.522, 10.582, 15.82], [5.519, 7.242, 21.351], [8.968, 1.006, 17.752], [9.021, 3.243, 22.934], [2.02, 8.496, 22.938], [9.184, 3.672, 17.794], [7.352, 6.054, 19.625], [0.272, 5.833, 21.835], [5.522, 9.965, 21.542], [3.772, 5.832, 21.833], [7.272, 1.947, 23.305], [0.182, 10.24, 17.988], [7.272, 5.83, 21.833], [2.02, 7.246, 21.354], [2.021, 3.243, 22.93], [7.272, 11.081, 21.831], [3.771, 4.389, 23.358], [5.148, 9.466, 14.008], [1.955, 1.532, 13.928], [1.654, 1.141, 17.602], [10.32, 1.648, 15.6], [1.514, 8.995, 16.895], [5.277, 3.265, 15.386], [6.107, 2.001, 15.137], [2.316, 5.891, 14.659], [5.813, 8.874, 16.86], [2.929, 5.106, 12.745], [3.851, 5.632, 15.846], [7.849, 4.151, 15.778], [2.942, 3.117, 13.261], [8.458, 1.928, 15.541], [1.358, 9.551, 14.494], [2.379, 9.229, 15.655], [3.362, 10.37, 15.835], [3.944, 3.353, 19.026], [1.554, 2.387, 15.872], [3.073, 7.929, 15.248], [9.104, 3.868, 12.076], [5.188, 7.224, 15.848]]}, "run_times": ["melt and quench of 2 cells with the learned potential PET-MAD, 64 runs (166 atoms): 2,189 to 5,757 s each on 4 vCPUs (AMD EPYC, Intel Xeon).", "r²SCAN relaxation, 128 runs (166 atoms): 149 to 872 s each on 16 vCPUs (AMD EPYC, Intel Xeon).", "HSE06 single point, 4 runs (166 atoms): 520 to 951 s each on 16 vCPUs (AMD EPYC, Intel Xeon)."]}